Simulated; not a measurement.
{"formula": "CsKSnF4", "space_group": "I4mm", "property": "spin–orbit splittings at the band edges", "method": {"name": "r²SCAN with spin–orbit coupling", "program": "dft", "known_error": "In our tests on 11 semiconductors with no atom heavier than tellurium, r²SCAN's split-off energies were typically 5% under the measured ones (in Carrier and Wei, arXiv:cond-mat/0403409), while its gaps are usually too narrow, and its spin splittings have had only one test against measurement (Sakano et al., arXiv:1205.3005)."}, "notes": ["The bands, and so the gap, were made self-consistent with spin–orbit coupling, with no atom moved.", "Coordinates of k are in the reciprocal axes of the conventional cell.", "The remaining notes are on the crystal's structure and ground state.", "The gap of a halide in r²SCAN+rVV10 is typically 25 to 35% too narrow, by our tests."], "structure": {"cell": {"a": 4.27, "c": 16.836}, "sites": [["Cs", "2a", 0, 0, 0], ["K", "2a", 0, 0, 0.3262], ["Sn", "2a", 0, 0, 0.6937], ["F", "2a", 0, 0, 0.4733], ["F", "2a", 0, 0, 0.8182], ["F", "4b", 0, 0.5, 0.2282]], "relaxed_in": "r²SCAN+rVV10", "starting_structure": "a calculated one from the Alexandria database"}, "values": {"r²SCAN_gap_without_the_coupling_eV": 4.09, "r²SCAN_gap_with_the_coupling_eV": 4.06, "valence_top_at": "near k = (0.49, 0.49, 0.02)", "conduction_bottom_at": "near k = (0.48, 0.01, 0.01)", "valence_spin_splitting_meV": 5, "valence_spin_splitting_coefficient_α_eV_Å": 0.11, "conduction_spin_splitting_meV": 30, "conduction_spin_splitting_coefficient_α_eV_Å": 0.18}, "ground_state": {"method": "r²SCAN+rVV10", "program": "dft", "energy_above_hull_meV_per_atom": 75, "magnetic_order": "none"}, "notes_on_the_results": {"notes": ["Without the coupling, neither edge is a threefold level that lies clear of the other bands, so no split-off energy is given.", "Spins at the valence edge: the band's two branches lie 4.7 meV apart. The edge lies 0.023 Å⁻¹ from the zone-boundary point k = (0.5, 0.5, 0), where time reversal makes them meet, and 1.1 meV higher than the band there. Near that point they part by 2αk, with a linear coefficient α of 0.11 eV Å across [0 0 1] and next to nothing along it. The spins circle round the point at right angles to k, in Rashba's pattern. Their component along any one axis makes up at most 52% of their squared length, with each direction of k weighted by its splitting squared. Rashba's pattern makes up 100% of the spins' squared length, with the same weights.", "Spins at the conduction edge: the band's two branches lie 30 meV apart. The edge lies 0.184 Å⁻¹ from the zone-boundary point k = (0.5, 0, 0.5), where time reversal makes them meet, and 13 meV lower than the band there. Near that point they part by 2αk, with a linear coefficient α of 0.18 eV Å roughly along [3 0 1] and next to nothing across it. The edge's offset is partly in a direction with less splitting, and parts the levels only as 0.118 Å⁻¹ would at the largest α. The spins keep mostly to one axis, along [0 1 0]. Their component along it makes up 94% of their squared length, with each direction of k weighted by its splitting squared. The points that are equivalent to it, or nearly, have other axes, and over them all the share is 50%. Rashba's pattern makes up 35% of the spins' squared length, with the same weights."]}, "run_times": {"this_property": ["r²SCAN single point, 2 runs (7 atoms): 8 s (64 k-points) and 15 s (243 k-points) on 4 vCPUs (Intel Xeon).", "r²SCAN single point with band energies, 2 runs (7 atoms, 64 k-points): 9 s (bands at 22 k-points) and 20 s (bands at 56 k-points) on 4 vCPUs (Intel Xeon).", "r²SCAN+SOC single point with band energies (7 atoms, 64 k-points, with a search for the band edges over many further k-points): 26 s on 16 vCPUs (Intel Xeon).", "Together these used 10 vCPU-minutes."]}}